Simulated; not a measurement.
{"material": "Al(001) on B-ended TiB₂(0001) (aluminium diboride structure)", "family": "metal films on borides", "design": {"metal": "Al(001)", "substrate": "TiB2(0001):B"}, "interface": "Al(001) on B-ended TiB₂(0001) (aluminium diboride structure)", "metal_structure": "fcc", "model": "A clean film on a clean face, at 0 K. It is strained to a common cell with at least six of its atoms to a layer, and never to a smaller one or a multiple of that, even where the two lattices match, so it usually meets the face at many different sites. The work of adhesion is the work to part them, or twice the metal's surface energy if that is less. The contact angle follows from it by the Young–Dupré equation.", "method": "r²SCAN+rVV10 with PAW at 450 eV, in the DFT code. The learned potential PET-MAD searched for the face's reconstruction and the film's placing, and DFT relaxed the lowest that it found, with the ceramic's lower half held and the film's outer layers rigid. There is no dipole correction. Each material's crystal and surface energy, and an insulator's band edges, were calculated once beforehand, and aren't among this design's timed runs.", "check_against_measurements": {"summary": "The work of adhesion was compared with published wetting, mostly read at second hand (Samsonov 1973, Passerone 2006 and 2007, and others). Nearly all is of liquid drops, whose works were divided by 0.78, the median ratio of the liquids' measured tensions to the calculated surface energies. On 18 pairs, changes were 1.21 J/m² off, against 1.36 for predicting none. All 18 were calculated to wet fully, though 13 were measured at over 90°, perhaps on oxidised faces. Each value is then twice the metal's surface energy, whatever the substrate. With one disputed pair, Cu on TiB₂, the method is no better than predicting no change. The height is unchecked. Those pairs are all on TiB₂, ZrB₂ and HfB₂, so the other borides are unchecked, as are films of Sb, Bi and compounds.", "properties": {"work of adhesion": {"bar": "missed, with an error in a change of 1.21 J/m² where at most 0.45 was allowed, and 55% of signs right where 80% were needed", "least_change_taken_as_resolved": "1.3 J/m²"}}}, "work_of_adhesion_J_per_m2": 2.39, "work_to_part_J_per_m2": 3.69, "work_to_part_before_sides_relax_J_per_m2": 3.91, "work_to_part_by_PET_MAD_J_per_m2": 2.69, "given_back_as_sides_relax_J_per_m2": {"film": 0.08, "ceramic": 0.14}, "contact_angle_degrees": 0, "metal_surface_energy_J_per_m2": 1.2, "ceramic_surface_energy_mean_of_both_faces_J_per_m2": 4.68, "first_layer_above_highest_ceramic_atom_angstrom": 1.89, "first_layer_to_nearest_ceramic_atom": {"Al–Ti": {"least_angstrom": 3.3, "mean_angstrom": 3.68, "film_atoms": 12, "film_atoms_near_the_least": 4, "near_means_within_angstrom": 0.35}, "Al–B": {"least_angstrom": 2.14, "mean_angstrom": 2.18, "film_atoms": 12, "film_atoms_near_the_least": 12, "near_means_within_angstrom": 0.35}}, "in_the_top_angstrom_of_a_cell_of_the_bare_face": "2 B", "area_angstrom2": 94.9, "film_principal_strains": [0.0318, -0.0364], "angle_as_laid_between_film_shortest_in_plane_bond_and_face_shortest_repeat_degrees": 13.9, "k_mesh": [3, 3, 1], "structure_relaxed_by_PET_MAD": {"cell_angstrom": [[-9.068, 0.0, 0.0], [3.023, -10.47, 0.0], [0.0, 0.0, 26.868]], "elements": ["Ti", "Ti", "Ti", "Ti", "Ti", "Ti", "Ti", "Ti", "Ti", "Ti", "Ti", "Ti", "B", "B", "B", "B", "B", "B", "B", "B", "B", "B", "B", "B", "B", "B", "B", "B", "B", "B", "B", "B", "B", "B", "B", "B", "Ti", "Ti", "Ti", "Ti", "Ti", "Ti", "Ti", "Ti", "Ti", "Ti", "Ti", "Ti", "B", "B", "B", "B", "B", "B", "B", "B", "B", "B", "B", "B", "B", "B", "B", "B", "B", "B", "B", "B", "B", "B", "B", "B", "Ti", "Ti", "Ti", "Ti", "Ti", "Ti", "Ti", "Ti", "Ti", "Ti", "Ti", "Ti", "B", "B", "B", "B", "B", "B", "B", "B", "B", "B", "B", "B", "B", "B", "B", "B", "B", "B", "B", "B", "B", "B", "B", "B", "Al", "Al", "Al", "Al", "Al", "Al", "Al", "Al", "Al", "Al", "Al", "Al", "Al", "Al", "Al", "Al", "Al", "Al", "Al", "Al", "Al", "Al", "Al", "Al", "Al", "Al", "Al", "Al", "Al", "Al", "Al", "Al", "Al", "Al", "Al", "Al", "Al", "Al", "Al", "Al", "Al", "Al", "Al", "Al", "Al", "Al", "Al", "Al"], "positions_angstrom": [[-4.534, -7.853, 5.5], [-6.045, -5.235, 5.5], [-7.556, -2.617, 5.5], [-1.511, -7.853, 5.5], [-3.022, -5.235, 5.5], [-4.534, -2.617, 5.5], [-3.022, -10.47, 5.5], [1.512, -7.853, 5.5], [0.0, -5.235, 5.5], [-1.511, -2.617, 5.5], [0.0, -10.47, 5.5], [-6.045, -10.47, 5.5], [-4.534, -6.108, 7.03], [-6.045, -3.49, 7.03], [-7.556, -0.872, 7.03], [-1.511, -6.108, 7.03], [-3.022, -3.49, 7.03], [-4.534, -0.872, 7.03], [-3.022, -8.725, 7.03], [1.511, -6.108, 7.03], [0.0, -3.49, 7.03], [-1.511, -0.872, 7.03], [0.0, -8.725, 7.03], [-6.045, -8.725, 7.03], [-3.022, -6.98, 7.03], [-4.534, -4.363, 7.03], [-6.045, -1.745, 7.03], [0.0, -6.98, 7.03], [-1.511, -4.363, 7.03], [-3.022, -1.745, 7.03], [-1.511, -9.598, 7.03], [-6.045, -6.98, 7.03], [-7.556, -4.363, 7.03], [0.0, -1.745, 7.03], [1.511, -9.598, 7.03], [-4.534, -9.598, 7.03], [-4.534, -7.853, 8.648], [-6.045, -5.235, 8.648], [-7.556, -2.618, 8.648], [-1.511, -7.853, 8.648], [-3.022, -5.235, 8.648], [-4.534, -2.618, 8.648], [-6.045, 0.0, 8.648], [1.511, -7.853, 8.648], [-0.0, -5.235, 8.648], [-1.511, -2.618, 8.648], [-3.022, 0.0, 8.648], [0.0, 0.0, 8.648], [-4.536, -6.107, 10.254], [-6.043, -3.491, 10.259], [-7.556, -0.874, 10.252], [-1.511, -6.107, 10.252], [-3.025, -3.49, 10.263], [-4.531, -0.876, 10.262], [-3.021, -8.727, 10.25], [1.513, -6.109, 10.259], [0.001, -3.491, 10.257], [-1.511, -0.874, 10.263], [0.003, -8.727, 10.261], [-6.047, -8.725, 10.258], [-3.023, -6.98, 10.25], [-4.536, -4.36, 10.262], [-6.042, -1.746, 10.262], [0.003, -6.981, 10.258], [-1.511, -4.362, 10.251], [-3.023, -1.745, 10.259], [-1.508, -9.6, 10.254], [-6.047, -6.98, 10.261], [-7.556, -4.363, 10.262], [0.0, -1.746, 10.255], [1.511, -9.598, 10.259], [-4.533, -9.599, 10.252], [-4.531, -7.855, 11.86], [-6.045, -5.237, 11.891], [-7.551, -2.611, 11.874], [-1.512, -7.852, 11.859], [-3.024, -5.238, 11.865], [-4.533, -2.618, 11.9], [-6.042, 0.002, 11.865], [1.513, -7.853, 11.892], [-0.004, -5.247, 11.87], [-1.516, -2.628, 11.875], [-3.021, -0.001, 11.891], [0.006, 0.01, 11.87], [-4.522, -6.119, 13.459], [-6.053, -3.505, 13.456], [-7.578, -0.886, 13.462], [-1.518, -6.09, 13.492], [-3.008, -3.488, 13.556], [-4.544, -0.864, 13.527], [-3.023, -8.723, 13.462], [1.51, -6.091, 13.467], [0.006, -3.484, 13.43], [-1.495, -0.887, 13.496], [0.002, -8.728, 13.516], [-6.042, -8.732, 13.536], [-3.022, -6.983, 13.462], [-4.524, -4.373, 13.526], [-6.059, -1.753, 13.553], [0.0, -6.977, 13.533], [-1.487, -4.353, 13.465], [-3.012, -1.733, 13.464], [-1.523, -9.587, 13.459], [-6.044, -6.98, 13.528], [-7.57, -4.349, 13.501], [-0.004, -1.75, 13.426], [1.515, -9.617, 13.469], [-4.525, -9.621, 13.493], [-7.954, -6.573, 15.524], [-5.334, -5.589, 15.386], [-11.621, -4.94, 15.254], [-7.156, -9.182, 15.534], [-4.496, -8.129, 15.167], [-10.622, -7.618, 15.152], [-6.391, -11.792, 15.487], [-3.503, -10.794, 15.259], [-9.779, -10.155, 15.378], [-8.734, -3.961, 15.485], [-2.94, -13.474, 15.524], [-9.173, -12.741, 15.528], [-9.789, -5.719, 17.291], [-6.951, -4.819, 17.381], [-4.17, -3.971, 17.364], [-8.986, -8.316, 17.359], [-6.13, -7.431, 17.363], [-3.405, -6.581, 17.232], [-8.176, -10.933, 17.382], [-5.328, -10.034, 17.297], [-2.641, -9.159, 17.228], [-7.445, -13.572, 17.35], [-4.665, -12.652, 17.35], [-1.894, -11.775, 17.365], [-7.942, -6.564, 19.373], [-5.172, -5.692, 19.373], [-11.469, -4.819, 19.373], [-7.187, -9.182, 19.373], [-4.416, -8.31, 19.373], [-10.713, -7.437, 19.373], [-6.431, -11.8, 19.373], [-3.66, -10.927, 19.373], [-9.957, -10.055, 19.373], [-8.698, -3.947, 19.373], [-2.905, -13.545, 19.373], [-9.202, -12.672, 19.373], [-9.706, -5.692, 21.368], [-6.935, -4.819, 21.368], [-4.164, -3.947, 21.368], [-8.95, -8.31, 21.368], [-6.179, -7.437, 21.368], [-3.408, -6.564, 21.368], [-8.194, -10.927, 21.368], [-5.424, -10.055, 21.368], [-2.653, -9.182, 21.368], [-7.439, -13.545, 21.368], [-4.668, -12.672, 21.368], [-1.897, -11.8, 21.368]]}, "structure_relaxed_by_DFT": {"cell_angstrom": [[-9.068, 0.0, 0.0], [3.023, -10.47, 0.0], [0.0, 0.0, 26.868]], "elements": ["Ti", "Ti", "Ti", "Ti", "Ti", "Ti", "Ti", "Ti", "Ti", "Ti", "Ti", "Ti", "B", "B", "B", "B", "B", "B", "B", "B", "B", "B", "B", "B", "B", "B", "B", "B", "B", "B", "B", "B", "B", "B", "B", "B", "Ti", "Ti", "Ti", "Ti", "Ti", "Ti", "Ti", "Ti", "Ti", "Ti", "Ti", "Ti", "B", "B", "B", "B", "B", "B", "B", "B", "B", "B", "B", "B", "B", "B", "B", "B", "B", "B", "B", "B", "B", "B", "B", "B", "Ti", "Ti", "Ti", "Ti", "Ti", "Ti", "Ti", "Ti", "Ti", "Ti", "Ti", "Ti", "B", "B", "B", "B", "B", "B", "B", "B", "B", "B", "B", "B", "B", "B", "B", "B", "B", "B", "B", "B", "B", "B", "B", "B", "Al", "Al", "Al", "Al", "Al", "Al", "Al", "Al", "Al", "Al", "Al", "Al", "Al", "Al", "Al", "Al", "Al", "Al", "Al", "Al", "Al", "Al", "Al", "Al", "Al", "Al", "Al", "Al", "Al", "Al", "Al", "Al", "Al", "Al", "Al", "Al", "Al", "Al", "Al", "Al", "Al", "Al", "Al", "Al", "Al", "Al", "Al", "Al"], "positions_angstrom": [[-4.534, -7.853, 5.5], [-6.045, -5.235, 5.5], [-7.556, -2.617, 5.5], [-1.511, -7.853, 5.5], [-3.022, -5.235, 5.5], [-4.534, -2.617, 5.5], [-3.022, -10.47, 5.5], [1.512, -7.853, 5.5], [0.0, -5.235, 5.5], [-1.511, -2.617, 5.5], [0.0, -10.47, 5.5], [-6.045, -10.47, 5.5], [-4.534, -6.108, 7.03], [-6.045, -3.49, 7.03], [-7.556, -0.872, 7.03], [-1.511, -6.108, 7.03], [-3.022, -3.49, 7.03], [-4.534, -0.872, 7.03], [-3.022, -8.725, 7.03], [1.511, -6.108, 7.03], [0.0, -3.49, 7.03], [-1.511, -0.872, 7.03], [0.0, -8.725, 7.03], [-6.045, -8.725, 7.03], [-3.022, -6.98, 7.03], [-4.534, -4.363, 7.03], [-6.045, -1.745, 7.03], [0.0, -6.98, 7.03], [-1.511, -4.363, 7.03], [-3.022, -1.745, 7.03], [-1.511, -9.598, 7.03], [-6.045, -6.98, 7.03], [-7.556, -4.363, 7.03], [0.0, -1.745, 7.03], [1.511, -9.598, 7.03], [-4.534, -9.598, 7.03], [-4.534, -7.853, 8.648], [-6.045, -5.235, 8.648], [-7.556, -2.618, 8.648], [-1.511, -7.853, 8.648], [-3.022, -5.235, 8.648], [-4.534, -2.618, 8.648], [-6.045, 0.0, 8.648], [1.511, -7.853, 8.648], [0.0, -5.235, 8.648], [-1.511, -2.618, 8.648], [-3.022, 0.0, 8.648], [0.0, 0.0, 8.648], [-4.534, -6.107, 10.255], [-6.044, -3.49, 10.255], [-7.556, -0.872, 10.253], [-1.513, -6.108, 10.252], [-3.024, -3.491, 10.258], [-4.533, -0.873, 10.259], [-3.023, -8.726, 10.252], [1.511, -6.109, 10.254], [-0.001, -3.491, 10.252], [-1.512, -0.872, 10.259], [0.001, -8.725, 10.258], [-6.046, -8.725, 10.255], [-3.023, -6.981, 10.252], [-4.535, -4.363, 10.259], [-6.044, -1.745, 10.259], [0.0, -6.982, 10.254], [-1.512, -4.365, 10.253], [-3.024, -1.746, 10.256], [-1.511, -9.6, 10.255], [-6.046, -6.982, 10.257], [-7.556, -4.365, 10.258], [0.001, -1.746, 10.253], [1.511, -9.598, 10.254], [-4.532, -9.599, 10.252], [-4.532, -7.853, 11.858], [-6.043, -5.242, 11.876], [-7.55, -2.613, 11.863], [-1.513, -7.854, 11.858], [-3.028, -5.242, 11.863], [-4.534, -2.618, 11.886], [-6.04, 0.006, 11.865], [1.511, -7.854, 11.879], [-0.003, -5.254, 11.862], [-1.519, -2.626, 11.863], [-3.026, 0.004, 11.877], [0.003, 0.016, 11.862], [-4.526, -6.12, 13.448], [-6.045, -3.508, 13.416], [-7.586, -0.892, 13.432], [-1.513, -6.089, 13.466], [-3.011, -3.48, 13.507], [-4.544, -0.865, 13.508], [-3.023, -8.722, 13.466], [1.517, -6.098, 13.44], [0.012, -3.486, 13.379], [-1.507, -0.882, 13.458], [0.0, -8.729, 13.505], [-6.048, -8.733, 13.506], [-3.024, -6.985, 13.462], [-4.526, -4.374, 13.508], [-6.058, -1.759, 13.508], [0.003, -6.977, 13.504], [-1.482, -4.347, 13.436], [-3.023, -1.73, 13.421], [-1.519, -9.587, 13.451], [-6.044, -6.981, 13.505], [-7.561, -4.355, 13.457], [-0.014, -1.751, 13.376], [1.506, -9.61, 13.432], [-4.532, -9.621, 13.468], [-7.942, -6.562, 15.518], [-5.264, -5.616, 15.437], [-11.571, -4.896, 15.285], [-7.192, -9.178, 15.514], [-4.492, -8.179, 15.165], [-10.63, -7.565, 15.148], [-6.382, -11.778, 15.459], [-3.574, -10.856, 15.307], [-9.874, -10.129, 15.441], [-8.744, -3.963, 15.458], [-2.926, -13.496, 15.5], [-9.176, -12.716, 15.501], [-9.767, -5.705, 17.313], [-6.947, -4.802, 17.395], [-4.146, -3.95, 17.382], [-8.992, -8.306, 17.379], [-6.143, -7.434, 17.377], [-3.406, -6.58, 17.278], [-8.179, -10.936, 17.393], [-5.37, -10.032, 17.316], [-2.655, -9.167, 17.279], [-7.442, -13.559, 17.345], [-4.657, -12.647, 17.345], [-1.907, -11.797, 17.383], [-7.94, -6.563, 19.352], [-5.169, -5.691, 19.352], [-11.466, -4.818, 19.352], [-7.184, -9.181, 19.352], [-4.413, -8.308, 19.352], [-10.71, -7.436, 19.352], [-6.428, -11.798, 19.352], [-3.658, -10.926, 19.352], [-9.954, -10.053, 19.352], [-8.695, -3.946, 19.352], [-2.902, -13.543, 19.352], [-9.199, -12.671, 19.352], [-9.703, -5.691, 21.347], [-6.932, -4.818, 21.347], [-4.161, -3.946, 21.347], [-8.947, -8.308, 21.347], [-6.176, -7.436, 21.347], [-3.406, -6.563, 21.347], [-8.191, -10.926, 21.347], [-5.421, -10.053, 21.347], [-2.65, -9.181, 21.347], [-7.436, -13.543, 21.347], [-4.665, -12.671, 21.347], [-1.894, -11.798, 21.347]]}, "work_of_adhesion_is_capped": "The calculated work to part is larger than the metal's own work of cohesion, so the work of adhesion is the latter. The work to part is the interface's, and a margin of under about 0.1 J/m² doesn't settle which would break first.", "run_times": ["search of a film's placings with PET-MAD (156 atoms): 97 s on 16 vCPUs (AMD EPYC).", "r²SCAN+rVV10 relaxation of a slab, 5 runs (48 to 156 atoms): 23 to 275 s each on 16 vCPUs (AMD EPYC, Intel Xeon)."]}